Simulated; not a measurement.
{"material": "amorphous Ag₁₂Te₈₈", "family": "selector and phase-change alloys", "design": {"base": "Te", "second": "Ag", "second_percent": 12, "third": null, "third_percent": 0, "fourth": null, "fourth_percent": 0}, "nominal_atomic_percent": {"Ag": 12.0, "Te": 88.0}, "method": "One cell of this glass, which learned potentials quenched from the melt and DFT then relaxed. One cell's values scatter about the glass's. The melts were cooled under a load, which was chosen to bring six trial glasses near their measured densities. So fast a quench leaves more disorder than a real glass has, and the composition may really crystallise or unmix. VASP then calculated the cells in r²SCAN+rVV10 at one k-point, without spin. A cell counts as relaxed if no force is over 0.15 eV/Å. A learned potential proposes how the ions follow a strain or a field, and directions in which it slides are pinned. That can leave one cell's modulus a fifth too high. The moduli are Voigt's averages, an upper bound. Neighbours are counted within 0.4 Å of the sum of their covalent radii but not across four-membered rings, and their means are over the atoms. The mean bond length averages each kind of bond's median. The formation energy is from the elements' crystals and molecules, whose runs had their own cutoff and k-meshes, with no correction. The electrons' responses are plain r²SCAN's. The spectrum is of independent electrons on a finer mesh, with the empty bands raised by HSE06's shift. Tauc's line is fitted where α is 100,000 to 400,000 per cm. The index is at 1550 nm, from that spectrum alone. The index leaves out the defects' absorption, below the Tauc gap or under 0.25 eV in r²SCAN. A nearly gapless cell's index can be a fifth from the others'.", "check_against_measurements": {"summary": "Against measurements on chalcogenide films and glasses, this method's mean error, and its root-mean-square error in a change, were: density 3% low and 4% (32 cases, and 1 with no value); Young's modulus 14% low and 20% (32 cases); index 7% high and 11% (18 cases); dielectric constant κ 4% high and 24% (8 cases, and 2 with no value); Tauc gap 22% low and 29% (27 cases). Over amorphous materials of all sorts, they were 1% high and 2% for 50 bond lengths, and 1% high and 13% for 53 coordination numbers. Between like materials the Tauc gap did no better than predicting no change. There were too few cases to judge dielectric constant κ. No formation energy or thermal conductivity was compared.", "properties": {"density": {"bar": "met", "least_change_taken_as_resolved": "10%"}, "Young's modulus": {"bar": "missed, with an error in a change of 20%, against a bar of 13% and 44% for predicting no change", "least_change_taken_as_resolved": "22%"}, "refractive index": {"bar": "missed, with an error in a change of 11%, against a bar of 3.5% and 22% for predicting no change", "least_change_taken_as_resolved": "13%"}, "mean bond length": {"bar": "missed, with an error in a change of 2.7% among films, against a bar of 2% and 22% for predicting no change", "least_change_taken_as_resolved": "4%"}, "mean coordination number": {"bar": "missed, with an error in a change of 13% (15% among films), against a bar of 10% and 69% for predicting no change", "least_change_taken_as_resolved": "17%"}}, "failed": {"Tauc gap, between like materials": "an error in a change of 29%, against a bar of 9% and 24% for predicting no change"}}, "atoms_in_the_cell": {"Ag": 12, "Te": 88}, "density_g_per_cm3": 6.208, "youngs_modulus_gpa": 24.024, "mean_coordination": 3.08, "mean_bond_length_angstrom": 2.886, "formation_energy_ev_per_atom": 0.082, "refractive_index": 5.525, "bulk_modulus_gpa": 22.848, "shear_modulus_gpa": 9.067, "hse06_gap_between_levels_at_gamma_ev": 0.264, "failures": ["It gave no response to a field. Its gap in r²SCAN is under 0.25 eV, which is too narrow for a finite field."], "structure_from_the_learned_potential": {"cubic_cell_side_angstrom": 14.617, "positions_angstrom": {"Ag": [[12.658, 1.673, 9.383], [10.076, 7.064, 6.647], [6.739, 12.654, 3.116], [3.605, 1.657, 0.973], [12.392, 7.174, 1.986], [14.075, 9.585, 7.378], [2.668, 7.941, 10.852], [7.929, 12.418, 12.098], [0.271, 14.102, 2.895], [7.86, 0.985, 6.105], [7.669, 6.107, 10.738], [11.788, 1.289, 14.0]], "Te": [[13.819, 5.807, 4.185], [10.134, 8.867, 1.664], [10.147, 14.102, 12.526], [4.614, 1.62, 11.488], [10.5, 14.293, 3.513], [8.812, 9.845, 8.761], [8.804, 3.761, 11.869], [4.763, 9.273, 1.416], [12.672, 12.704, 12.12], [2.916, 5.772, 1.479], [12.437, 5.165, 6.663], [4.944, 3.927, 2.176], [6.759, 8.279, 12.353], [14.276, 10.834, 0.87], [2.923, 9.833, 13.241], [0.618, 8.85, 4.502], [4.851, 9.661, 10.756], [10.381, 2.986, 5.318], [11.093, 4.344, 9.354], [1.694, 0.587, 7.94], [14.501, 13.957, 9.678], [12.419, 5.267, 14.549], [2.162, 3.694, 14.043], [12.179, 0.954, 6.567], [4.284, 13.506, 10.676], [2.215, 12.247, 1.74], [10.437, 3.168, 0.812], [13.568, 5.102, 10.468], [1.386, 2.002, 3.143], [14.54, 3.086, 1.045], [6.401, 7.231, 2.728], [8.534, 4.614, 3.512], [13.012, 13.079, 4.597], [13.07, 12.322, 7.816], [0.358, 8.16, 1.335], [8.327, 3.306, 7.662], [13.254, 2.512, 11.996], [9.289, 13.474, 7.096], [4.695, 7.004, 14.023], [0.55, 9.621, 10.197], [8.139, 0.383, 1.665], [0.119, 6.979, 13.368], [3.091, 14.55, 5.044], [5.661, 11.784, 7.071], [9.332, 10.098, 11.803], [9.936, 7.189, 9.346], [3.112, 8.239, 7.707], [12.044, 2.418, 2.939], [7.08, 3.804, 14.134], [7.544, 5.602, 6.249], [4.729, 3.791, 5.19], [3.153, 7.444, 4.954], [4.887, 4.638, 12.257], [1.893, 11.414, 4.764], [5.864, 5.984, 8.629], [7.457, 8.956, 4.635], [6.856, 1.912, 3.66], [11.157, 10.33, 14.047], [6.229, 8.968, 8.191], [5.05, 10.528, 4.574], [9.007, 12.112, 4.616], [1.705, 14.263, 14.086], [10.614, 12.676, 0.942], [4.689, 3.303, 8.136], [2.256, 4.812, 8.063], [10.2, 0.355, 9.805], [4.419, 14.078, 2.595], [10.571, 6.55, 12.864], [11.603, 11.054, 10.063], [1.836, 4.761, 4.733], [8.604, 6.93, 0.244], [13.438, 13.866, 0.392], [1.317, 1.701, 11.924], [1.397, 11.823, 11.952], [13.124, 8.698, 11.817], [7.636, 1.467, 10.529], [2.083, 10.865, 7.609], [2.321, 5.258, 10.841], [6.067, 0.84, 14.046], [5.539, 12.536, 13.451], [12.583, 10.37, 3.749], [11.495, 9.699, 6.303], [10.301, 6.824, 3.944], [6.937, 10.962, 0.844], [14.439, 2.604, 7.21], [5.265, 14.609, 6.796], [6.825, 13.184, 9.551], [14.29, 6.769, 8.148]]}}, "structure_relaxed_by_dft": {"cubic_cell_side_angstrom": 14.963, "positions_angstrom": {"Ag": [[12.803, 1.633, 9.688], [10.268, 7.201, 6.675], [6.745, 13.517, 3.403], [3.275, 1.749, 1.27], [12.731, 7.307, 1.828], [13.646, 9.418, 7.692], [2.802, 8.052, 10.66], [8.23, 12.514, 12.431], [14.956, 14.462, 3.127], [8.759, 1.307, 5.977], [7.858, 6.259, 10.893], [12.215, 1.303, 14.313]], "Te": [[13.947, 6.005, 4.306], [10.442, 8.984, 1.732], [10.467, 14.318, 12.961], [4.667, 1.195, 11.838], [10.878, 14.824, 3.369], [8.947, 9.87, 9.219], [9.168, 3.864, 11.848], [4.812, 9.498, 1.231], [12.912, 12.962, 12.43], [2.995, 5.705, 1.472], [12.639, 5.46, 6.938], [4.988, 3.894, 2.339], [6.917, 8.316, 12.664], [14.626, 11.09, 0.971], [3.36, 10.338, 13.716], [0.024, 9.181, 4.556], [5.027, 9.71, 10.976], [10.759, 3.188, 5.193], [11.466, 4.266, 9.549], [1.806, 0.262, 8.187], [14.812, 14.407, 10.077], [12.69, 5.342, 14.833], [2.283, 3.65, 14.38], [12.871, 1.446, 6.7], [4.625, 13.552, 10.805], [1.924, 12.591, 1.947], [10.741, 3.221, 0.696], [14.042, 5.029, 10.624], [1.039, 2.093, 3.274], [14.846, 3.149, 0.932], [6.547, 7.793, 2.793], [8.821, 4.685, 3.559], [13.0, 14.04, 5.161], [13.582, 12.627, 8.285], [0.376, 8.374, 1.418], [8.383, 3.31, 7.894], [13.706, 2.515, 12.281], [9.0, 13.553, 6.774], [4.827, 6.965, 14.376], [0.836, 10.093, 10.818], [8.648, 0.733, 1.43], [0.459, 7.275, 13.716], [3.57, 0.915, 5.207], [4.807, 12.156, 7.091], [9.74, 10.218, 12.234], [10.128, 7.329, 9.406], [3.095, 8.638, 7.781], [12.423, 2.623, 2.875], [7.304, 3.627, 14.081], [7.7, 5.705, 6.32], [4.93, 3.573, 5.256], [2.902, 7.702, 5.11], [5.005, 4.508, 12.709], [1.402, 11.635, 5.065], [6.041, 6.22, 8.679], [7.209, 9.579, 4.769], [7.267, 1.954, 3.566], [11.597, 10.472, 14.444], [6.319, 9.121, 8.38], [4.56, 10.804, 4.713], [9.295, 12.551, 4.198], [1.758, 14.595, 14.733], [11.045, 12.837, 0.928], [5.396, 3.233, 8.395], [2.758, 4.606, 8.474], [10.512, 0.053, 10.189], [4.291, 14.685, 2.848], [10.848, 6.673, 13.172], [11.831, 11.248, 10.384], [1.588, 5.266, 4.976], [8.881, 7.182, 0.127], [13.674, 14.091, 0.445], [1.425, 1.603, 12.266], [1.66, 12.337, 12.592], [13.74, 8.845, 12.188], [8.129, 1.433, 10.49], [1.139, 10.832, 7.867], [2.239, 5.42, 11.076], [6.473, 0.714, 14.114], [5.793, 12.746, 13.821], [12.5, 10.582, 4.02], [11.265, 9.971, 6.515], [10.607, 6.932, 3.967], [6.948, 11.796, 1.21], [0.715, 2.717, 7.642], [6.278, 14.353, 6.17], [7.256, 13.31, 9.918], [14.566, 6.886, 8.335]]}}, "run_times": ["melt and quench on the learned potential PET-MAD-S 1.6 (with VASP's single points, to correct its pressure), 6 runs (100 atoms): 3,008 to 6,218 s each on 4 vCPUs (AMD EPYC, Intel Xeon).", "r²SCAN+rVV10 relaxation in VASP, 6 runs (100 atoms): 990 to 3,368 s each on 16 vCPUs (AMD EPYC, Intel Xeon).", "a step, with no result, 4 runs: 112 to 160 s each on 16 vCPUs (AMD EPYC, Intel Xeon).", "r²SCAN+rVV10 elastic constants in VASP, 5 runs (100 atoms): 1,207 to 3,650 s each on 16 vCPUs (AMD EPYC, Intel Xeon).", "HSE06 levels in VASP, 4 runs (100 atoms): 255 to 461 s each on 16 vCPUs (AMD EPYC, Intel Xeon).", "r²SCAN optical spectrum in VASP, 4 runs (100 atoms): 806 to 1,224 s each on 16 vCPUs (AMD EPYC).", "r²SCAN+rVV10 elastic constants in VASP, with no result: 443 s on 16 vCPUs (AMD EPYC)."]}